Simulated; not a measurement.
{"formula": "Sc7SiS5", "space_group": "Cmcm", "property": "relaxed structure and formation energy", "method": {"name": "r²SCAN", "program": "dft", "known_error": "On compounds other than oxides and halides in our tests, it missed measured formation enthalpies by 0.06 eV per atom and volumes by 1.6% on average. Its competing phases and elements may have used any of our builds. Put on one zero, their energies agreed within 0.13 meV per atom in nine of ten, but about one magnetic run in fifty ended in another state."}, "notes": ["A learned potential took the relaxation's first steps, and DFT finished it. No distortion of lower symmetry was looked for, except any that an order of spins or orbitals brings, so the crystal may be unstable against one.", "The hull is built from a list of measured and predicted phases of these elements, in the same method. Most of those were relaxed by a learned potential and then loosely by DFT, which in a few left the potential's cell as it was.", "In our tests the cohesive energies of 22 transition metals missed by 0.4 eV per atom on average, and a compound carries its elements' errors in proportion.", "The states at the Fermi level are averaged over about 0.1 eV.", "A label such as Sc1 counts that element's sites, in the structure's order.", "The formation energy is relative to hcp Sc (ferromagnetic in r²SCAN, unlike the real metal; the moments lower that metal by about 40 meV per Sc atom), diamond Si and orthorhombic S₈.", "Our list of phases has no other structure of this formula, so none was compared.", "This is the lowest state found from 11 collinear starts."], "structure": {"cell": {"a": 3.694, "b": 12.069, "c": 21.541}, "sites": [["Sc", "4c", 0, 0.4659, 0.25], ["Sc", "8f", 0, 0.0952, 0.6174], ["Sc", "8f", 0, 0.1854, 0.1787], ["Sc", "8f", 0, 0.3616, 0.5372], ["Si", "4c", 0, 0.8052, 0.25], ["S", "4a", 0, 0, 0], ["S", "8f", 0, 0.2752, 0.0725], ["S", "8f", 0, 0.4521, 0.6432]], "relaxed_in": "r²SCAN", "before_relaxation": {"source": "a calculated one from the Alexandria database", "space_group": "Cmcm", "cell": {"a": 3.699, "b": 12.08, "c": 21.584}, "sites": [["Sc", "4c", 0, 0.4657, 0.25], ["Sc", "8f", 0, 0.0945, 0.6174], ["Sc", "8f", 0, 0.1857, 0.1786], ["Sc", "8f", 0, 0.3623, 0.5371], ["Si", "4c", 0, 0.8048, 0.25], ["S", "4a", 0, 0, 0], ["S", "8f", 0, 0.2755, 0.0725], ["S", "8f", 0, 0.4517, 0.6434]]}}, "values": {"formation_energy_eV_per_atom": -1.784, "energy_above_hull_meV_per_atom": 15, "cohesive_energy_eV_per_atom": 5.45, "band_gap_eV": 0.0, "states_at_fermi_level_per_eV_per_atom": 0.63, "unenhanced_sommerfeld_coefficient_mJ_per_K2_per_mol_of_atoms": 1.48, "density_g_per_cm3": 3.48, "volume_Å3_per_atom": 18.47, "magnetic_order": "none", "dimensions_of_bonding": 3, "is_polar": false, "nearest_neighbours_Å": {"Sc–S": 2.5, "Sc–Si": 2.68}, "neighbours": {"Sc1": "2 S at 2.50 Å, 2 Si at 2.68 Å and 12 Sc at 3.48 to 3.72 Å", "Sc2": "5 S (2 at 2.59, 2 at 2.61 and 1 at 2.78 Å), 1 Si at 3.10 Å and 12 Sc at 3.48 to 3.84 Å", "Sc3": "3 S (1 at 2.53 and 2 at 2.60 Å), 2 Si at 2.80 Å and 11 Sc (1 at 3.07 and 10 at 3.49 to 3.72 Å)", "Sc4": "6 S at 2.53 to 2.62 Å and 12 Sc at 3.61 to 3.84 Å [ScS₆ octahedron]", "Si": "8 Sc (2 at 2.68, 4 at 2.80 and 2 at 3.10 Å)", "S1": "6 Sc (4 at 2.62 and 2 at 2.78 Å)", "S2 and S3": "6 Sc at 2.50 to 2.61 Å"}, "shortest_distances_of_other_pairs_Å": {"Si–Si": 3.69}, "lowest_mixture_of_other_formulas": [{"formula": "ScS", "space_group": "P6_3/mmc", "share_of_atoms": 0.769, "formation_energy_eV_per_atom": -2.123, "structure_is_by_analogy": true}, {"formula": "Sc5Si3", "space_group": "P6_3/mcm", "share_of_atoms": 0.205, "formation_energy_eV_per_atom": -0.81, "structure_is_from": "the Materials Project"}, {"formula": "Sc", "share_of_atoms": 0.026}], "energy_above_that_mixture_meV_per_atom": 15}, "notes_on_the_results": {"notes": ["Through its 2 to 6 S, each Sc shares edges with 0 to 12 Sc, and corners with 6 to 10 Sc (Sc–S–Sc 85 to 180°). That count leaves out Si."]}, "run_times": {"relaxation_and_ground_state": ["The learned potential PET-MAD, first guess at the structure, which DFT may not use (26 atoms): 11 s on 4 vCPUs (AMD EPYC).", "r²SCAN single point (26 atoms, 24 k-points, spin-polarised): 41 s on 4 vCPUs (AMD EPYC).", "r²SCAN single point, 16 runs: from 13 s (26 atoms, 80 k-points, light settings) to 3.9 min (26 atoms, 216 k-points, spin-polarised) on 16 vCPUs (AMD EPYC), summing to 15 min.", "r²SCAN relaxation, 3 runs (26 atoms, 80 k-points): from 36 s (5 steps) to 68 s (spin-polarised, 6 steps) on 16 vCPUs (AMD EPYC), summing to 2.9 min.", "r²SCAN single point with band energies (26 atoms, 96 k-points, bands at 101 k-points): 36 s on 16 vCPUs (AMD EPYC).", "Together these used 4.9 vCPU-hours."]}}